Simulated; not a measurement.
{"formula": "BaMg2O3", "space_group": "Immm", "property": "Seebeck coefficient against doping and temperature", "of": {"carriers": "holes"}, "method": {"name": "Boltzmann equation at a constant relaxation time, on r²SCAN's bands with spin–orbit coupling", "program": "The DFT code and BoltzTraP2 26.3.1"}, "notes": ["BoltzTraP2 interpolated the bands from 336 k-points that symmetry leaves distinct, and misses further points near the edges by about 1 meV.", "Each mass is that of one parabolic band with as many holes and the same conductivity or Seebeck coefficient.", "The values without an axis are for grains of all orientations side by side.", "While one sign of carrier conducts, the coefficient depends on how the relaxation time changes with energy, and not on its length. The second set of values has scattering in proportion to the density of states, which in doped crystals missed measurements by more, nearly always falling short, and sometimes had the wrong sign.", "Doping only moves the Fermi level in the static crystal's bands, which is crude at 10²¹ per cm³. Phonon drag and polarons are left out, and whether the crystal can be so doped or so heated isn't calculated.", "The remaining notes are on the crystal's structure and ground state.", "The gap in r²SCAN is typically 20 to 30% too narrow, by our tests."], "caution": "Some of these results are doubtful; see the notes after them.", "structure": {"cell": {"a": 3.593, "b": 4.175, "c": 10.579}, "sites": [["Ba", "2a", 0, 0, 0], ["Mg", "4i", 0, 0, 0.3089], ["O", "2c", 0.5, 0.5, 0], ["O", "4j", 0.5, 0, 0.2163]], "relaxed_in": "r²SCAN", "starting_structure": "a calculated one from the Open Quantum Materials Database"}, "values": {"net_doping_per_cm3": [1e+18, 1e+19, 1e+20, 1e+21], "seebeck_coefficient_microvolt_per_K": {"300 K": [524, 328, 153, 96], "600 K": [680, 483, 298, 178], "900 K": [797, 599, 406, 240]}, "seebeck_coefficient_with_scattering_by_density_of_states_microvolt_per_K": {"300 K": [459, 264, 93, -24], "600 K": [564, 366, 177, 29], "900 K": [647, 449, 254, 87]}, "seebeck_coefficient_by_axis_microvolt_per_K": {"a": {"300 K": [533, 338, 164, 114], "600 K": [706, 510, 325, 196], "900 K": [818, 621, 426, 253]}, "b": {"300 K": [518, 322, 145, 88], "600 K": [666, 469, 285, 171], "900 K": [789, 592, 399, 238]}, "c": {"300 K": [535, 339, 165, 85], "600 K": [680, 483, 295, 159], "900 K": [775, 577, 383, 210]}}, "conductivity_over_relaxation_time_1e18_per_ohm_m_s": {"300 K": [0.024, 0.24, 2.2, 15], "600 K": [0.018, 0.18, 1.7, 14], "900 K": [0.014, 0.14, 1.4, 12]}, "conductivity_over_relaxation_time_by_axis_1e18_per_ohm_m_s": {"a": {"300 K": [0.018, 0.18, 1.7, 15], "600 K": [0.016, 0.16, 1.5, 14], "900 K": [0.013, 0.13, 1.3, 13]}, "b": {"300 K": [0.045, 0.45, 4.0, 23], "600 K": [0.031, 0.31, 2.9, 21], "900 K": [0.022, 0.22, 2.2, 19]}, "c": {"300 K": [0.01, 0.1, 0.99, 7.6], "600 K": [0.0082, 0.082, 0.79, 6.2], "900 K": [0.006, 0.059, 0.58, 5.0]}}, "fermi_level_below_the_valence_band_top_eV": {"300 K": [-0.09, -0.03, 0.05, 0.19], "600 K": [-0.26, -0.14, -0.01, 0.14], "900 K": [-0.47, -0.3, -0.11, 0.08]}, "conductivity_mass_in_electron_masses": {"300 K": [1.2, 1.2, 1.3, 1.9], "600 K": [1.5, 1.6, 1.6, 2.1], "900 K": [2.0, 2.0, 2.1, 2.3]}, "seebeck_mass_in_electron_masses": {"300 K": [1.3, 1.3, 1.4, 3.4], "600 K": [2.1, 2.1, 2.3, 3.9], "900 K": [3.5, 3.5, 3.6, 4.5]}, "highest_power_factor_over_relaxation_time_1e10_W_per_m_K2_s": {"300 K": 14, "600 K": 43, "900 K": 70}, "doping_at_that_power_factor_per_cm3": {"300 K": 1e+21, "600 K": 1e+21, "900 K": 1e+21}, "seebeck_coefficient_at_that_power_factor_microvolt_per_K": {"300 K": 96, "600 K": 178, "900 K": 240}, "with_a_coefficient_of_at_least_100_microvolt_per_K": {"highest_power_factor_over_relaxation_time_1e10_W_per_m_K2_s": {"300 K": 6.0}, "doping_at_that_power_factor_per_cm3": {"300 K": 3e+20}, "seebeck_coefficient_at_that_power_factor_microvolt_per_K": {"300 K": 101}}, "gap_of_these_bands_eV": 3.75}, "ground_state": {"method": "r²SCAN", "program": "dft", "energy_above_hull_meV_per_atom": 46, "magnetic_order": "none"}, "notes_on_the_results": {"notes": ["The bands have a gap of 3.75 eV, against a gap of 3.75 eV without spin–orbit coupling.", "Within 0.3 eV of their top, the valence bands have maxima at Γ (one valley) and at the zone-boundary point k = (0.5, 0.5, 0) (2 valleys, 0.20 eV lower). Here k is in the reciprocal axes of the conventional cell. Valleys with a barrier of under 15 meV between them count as one.", "The highest power factor is sought among the dopings of 10¹⁷ to 10²¹ per cm³ that give the coefficient the carriers' own sign, and leave the Fermi level within 0.5 eV of the gap. At 300, 600 and 900 K it is still rising at one of those limits. At 300 K its coefficient is under 100 μV/K in size, so the carriers' own conduction of heat would leave a poor thermoelectric."], "on_the_method": {"known_error": "In our only tests with gaps over 1 eV in r²SCAN, on three oxides and TiCoSb, whose gaps reach 2.2 eV, it fell short of all 14 measured coefficients, typically by a third."}}, "run_times": {"this_property": ["r²SCAN+SOC single point with band energies, 3 runs (6 atoms, 128 k-points): from 6 s (bands at 59 k-points) to 14 s (bands at 216 k-points) on 16 vCPUs (AMD EPYC), summing to 28 s.", "BoltzTraP2, band interpolation and Boltzmann transport (6 atoms, 6 bands, 336 irreducible k-points): 8 s on 4 vCPUs (Intel Xeon).", "BoltzTraP2, band interpolation and search for valleys (6 atoms, 6 bands, 336 irreducible k-points): 5 s on 4 vCPUs (Intel Xeon).", "Together these used 8.3 vCPU-minutes."]}}